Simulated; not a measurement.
{"material": "amorphous Ti₃₆Ta₂₆Y₂₀Zr₁₈ oxide", "nominal_atomic_percent": {"O": 67.0, "Ta": 8.58, "Ti": 11.88, "Y": 6.6, "Zr": 5.94}, "how_its_cells_were_made": "The learned potential PET-MAD-S 1.6 cooled 6 melts of about 101 atoms (starting temperature 3600 to 4500 K) at 80 to 98 K/ps, with its pressure corrected to DFT's, to 45% of their starting temperature, and then to 300 K in a few ps. VASP, in r²SCAN+rVV10 without spin, then relaxed each glass's atoms and volume at 0 K. Springs kept the hot anions from pairing. So fast a quench leaves more disorder than a real glass has, and the composition may really crystallise or unmix.", "cell": "Number 6 of 6. One cell's values scatter about the glass's.", "atoms_in_the_cell": {"O": 69, "Ta": 9, "Ti": 12, "Y": 7, "Zr": 6}, "structure": {"method": "A learned potential's quench, last relaxed in r²SCAN+rVV10 by our DFT code.", "cubic_cell_side_angstrom": 10.799, "positions_angstrom": {"O": [[7.86, 10.67, 0.28], [1.34, 1.35, 8.42], [2.93, 5.08, 3.3], [7.02, 10.23, 2.79], [3.3, 6.9, 5.33], [7.66, 3.2, 5.03], [5.21, 2.1, 5.47], [8.88, 9.52, 8.8], [8.88, 5.91, 5.04], [5.18, 9.74, 0.56], [9.36, 7.88, 0.27], [2.26, 6.55, 8.17], [2.93, 5.72, 0.07], [1.36, 5.19, 5.38], [3.04, 1.11, 0.05], [1.43, 3.36, 10.52], [5.15, 5.8, 8.65], [6.38, 3.18, 7.42], [8.53, 2.68, 9.99], [10.39, 5.11, 10.31], [8.94, 3.91, 7.41], [7.05, 5.79, 3.51], [2.56, 2.74, 6.02], [3.41, 10.19, 8.65], [5.66, 8.01, 4.22], [1.26, 0.58, 4.87], [0.62, 1.82, 2.26], [5.65, 1.48, 1.6], [10.13, 9.9, 6.31], [6.07, 3.36, 10.09], [1.4, 7.13, 2.2], [6.69, 0.07, 5.42], [4.3, 4.54, 5.81], [10.59, 2.77, 5.76], [2.09, 9.35, 6.46], [10.08, 7.0, 8.11], [3.11, 2.03, 3.28], [0.38, 7.43, 5.1], [6.68, 8.0, 9.55], [4.51, 8.09, 7.24], [3.89, 1.75, 8.07], [0.54, 4.79, 1.83], [2.34, 9.49, 0.97], [3.42, 8.17, 9.97], [5.46, 3.73, 3.8], [4.11, 7.56, 1.99], [4.33, 3.9, 1.12], [6.46, 9.9, 7.76], [9.78, 3.6, 3.38], [7.48, 7.85, 6.76], [4.17, 10.73, 6.17], [7.02, 7.88, 1.75], [6.25, 0.82, 9.42], [2.31, 8.76, 4.0], [8.33, 8.61, 4.56], [9.68, 6.88, 2.76], [3.22, 4.07, 8.94], [9.04, 1.1, 4.43], [10.78, 9.82, 3.29], [8.13, 2.19, 1.76], [7.75, 5.56, 9.24], [5.74, 5.91, 0.48], [0.91, 7.11, 10.52], [8.14, 1.11, 7.23], [1.05, 9.13, 8.87], [4.31, 10.12, 3.39], [6.42, 5.82, 6.29], [0.92, 4.45, 7.95], [8.63, 5.19, 1.29]], "Ta": [[7.61, 3.79, 8.8], [5.59, 9.11, 2.36], [10.27, 8.31, 9.32], [1.95, 6.6, 4.11], [10.61, 1.94, 4.06], [6.94, 1.62, 0.36], [0.55, 9.32, 5.07], [4.64, 4.72, 10.23], [1.36, 5.21, 9.64]], "Ti": [[6.11, 4.11, 5.68], [5.99, 7.23, 7.85], [2.58, 2.15, 9.39], [7.34, 7.1, 5.0], [2.67, 7.59, 0.85], [10.63, 6.3, 1.21], [7.15, 9.87, 9.52], [2.74, 8.47, 8.23], [8.82, 5.27, 3.28], [3.82, 2.96, 4.67], [3.59, 10.12, 10.48], [8.8, 2.42, 6.23]], "Y": [[8.87, 9.08, 2.41], [6.7, 1.53, 3.63], [5.05, 5.53, 2.6], [2.2, 0.02, 2.74], [9.91, 3.25, 0.91], [10.31, 5.5, 6.56], [2.34, 3.47, 1.79]], "Zr": [[7.57, 6.67, 0.2], [5.72, 0.98, 7.23], [2.42, 0.78, 6.81], [2.73, 4.95, 6.9], [8.07, 9.83, 6.36], [4.04, 8.94, 5.21]]}}, "density": {"method": "The volume that VASP's r²SCAN+rVV10 gave after the learned potential's quench.", "known_error": "It was 4% from the measured density (root mean square) in 45 oxide glasses and dense films.", "g_per_cm3": 5.9}, "thermal_conductivity": {"method": "Calculated by the harmonic theory of Allen and Feldman, in r²SCAN+rVV10 without spin, by our plane-wave PAW DFT code. That relaxed the cell's atoms again at its volume, to 0.003 eV/Å, and found its force constants by perturbation theory, at 500 eV and Γ. They were interpolated to 4×4×4 wavevectors, with the long-ranged forces of the Born charges. A mode's diffusivity sums its couplings to the others by the heat flux, and we gave that sum's delta function a Gaussian's standard deviation of 1.1 meV, which is four spacings of the lower half of the modes. The modes have Bose–Einstein statistics, and the structure is frozen at every temperature. Anharmonicity, the long free paths of sound waves, any electrons' heat and a film's interfaces are left out.", "known_error": "It usually reads low, and it failed its check on films. For about 55 bulk oxide glasses at room temperature, it gave a median 0.8 of the measured value, and 0.65 to 1.1 for eight in ten. About a quarter of those were measured as diffusivities, which we multiplied by our own heat capacities. For 19 oxide and nitride films the median was 0.8 too, but that range was 0.5 to 1.6, and it predicted the changes between one laboratory's films no better than assuming none. In–Zn and In–Ga–Zn oxides read 0.45 to 0.75, and no oxide of Hf or Zr could be checked. Other temperatures are nearly unchecked, and the cold values can be much lower still, as Si₃N₄'s was at 100 K.", "at_300_k_w_per_m_k": 0.887, "along_x_y_and_z_at_300_k_w_per_m_k": [0.842, 0.916, 0.902], "by_temperature_w_per_m_k": {"100 K": 0.419, "150 K": 0.595, "200 K": 0.725, "250 K": 0.819, "300 K": 0.887, "400 K": 0.971, "500 K": 1.02, "600 K": 1.05}}, "dielectric_response": {"method": "Perturbation theory in r²SCAN+rVV10 by our DFT code, on a shifted 2×2×2 mesh, with the ions' part from the harmonic modes at Γ. One soft mode can dominate that part in a cell.", "known_error": "These weren't themselves checked against measurements. In 356 oxide cells both constants were a median 2% above those of a method in VASP, whose static constant erred by about 25% against measured oxides. That one was 1.6 to 1.8 times too high for five of nine films with much La or Zr, and only 0.4 to 0.6 of the four highest measured constants, those of Nb₂O₅, SrTa₂O₆, LaLuO₃ and a bismuth borate.", "electronic_dielectric_constant": 4.75, "static_dielectric_constant": 27.6, "mean_born_charges_e": {"O": -2.48, "Ta": 5.78, "Ti": 4.79, "Y": 4.18, "Zr": 5.35}}, "run_times": ["r²SCAN+rVV10 relaxation, perturbation theory with a field and Allen–Feldman sums in our DFT code (103 atoms): 792 s on 16 vCPUs (AMD EPYC)."]}